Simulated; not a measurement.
{"formula": "Mn5AuS8", "space_group": "F-43m", "property": "optical response and colour of a metal", "method": {"name": "r²SCAN", "program": "dft", "known_error": "In our tests on 21 metals, its reflectance near 633 nm missed the measured one by 4 percentage points in the median, but by 19 to 28 in copper, TiN and AuAl₂, and in an earlier test by 38 in VN."}, "notes": ["The spectrum is that of independent particles, without local fields or spin–orbit coupling. The free electrons' damping isn't calculated, but taken as 0.1 eV. The transitions between bands are smeared by 0.1 eV, and their lifetimes, which would smooth peaks and dips, are left out.", "A reflectance is a flat surface's at normal incidence, and the colour is that of its mirror reflection in daylight. They and ε are means over polarisations. The film is free-standing and has that mean ε, and the sunlight is AM1.5G. The sphere is far smaller than the wavelength, and a value for a range is a mean over photon energy. The dip is the lowest clear local minimum from 390 to 750 nm, and its place is only rough.", "These are the figures of the magnetic order that is given, and can change much with that order. The plasma energy and colour can be far off if the moments are false.", "The lowest plasmon is taken as the first energy at which ε₁ rises through zero with an ε₂ under 2, or under 5 if that zero is sharp. The strongest peak of energy loss can lie far higher. Over 8 eV ε₁ often grazes zero, so the plasmon can be many eV wide, and another zero could have counted. Its energy hasn't been tested against measurement.", "The remaining notes are on the crystal's structure and ground state.", "Without a U, r²SCAN can turn an insulating sulfide or selenide with moments into a metal, as r²SCAN did GaV₄S₈ in our tests, though most such metals had no gap in HSE06 either.", "r²SCAN can give a metal moments that are too large, or that the real one lacks, and can choose the wrong order.", "r²SCAN's large moments on Mn made several metals' volumes over 5% too large in our tests."], "caution": "The crystal's structure or ground state is in some doubt; see the notes after the results.", "structure": {"cell": {"a": 10.16}, "sites": [["Mn", "4a", 0, 0, 0], ["Mn", "16e", 0.6257, 0.6257, 0.6257], ["Au", "4c", 0.25, 0.25, 0.25], ["S", "16e", 0.3875, 0.3875, 0.3875], ["S", "16e", 0.8656, 0.8656, 0.8656]], "relaxed_in": "r²SCAN", "starting_structure": "a calculated one from the Alexandria database"}, "values": {"unscreened_plasma_energy_of_free_electrons_eV": 2.03, "lowest_plasmon_eV": 19.82, "interband_onset_eV": null, "reflectance_percent": {"450 nm": 34, "550 nm": 30, "633 nm": 32, "650 nm": 31}, "permittivity_at_633_nm": {"ε1": 5.6, "ε2": 7.9}, "dip_in_reflectance": {"wavelength_nm": 550, "reflectance_percent": 30}, "interband_ε2": {"0.5 eV": 35, "0.75 eV": 12, "1 eV": 5.6, "1.25 eV": 9.1, "1.5 eV": 11, "2 eV": 8.2, "3 eV": 9.7, "5 eV": 6.2}, "colour_CIELAB": {"L*": 64, "a*": 1, "b*": -3, "C*": 3}, "sunlight_absorbed_by_an_opaque_piece_percent": 62, "daylight_through_a_10_nm_film_percent": 46, "absorption_of_a_small_sphere_in_water_um2_per_um3": {"400 to 700 nm": 16, "700 to 1350 nm": 9.6}, "mean_interband_ε2_from_800_to_2500_nm": 12}, "ground_state": {"method": "r²SCAN", "program": "dft", "energy_above_hull_meV_per_atom": 34, "magnetic_order": "ferrimagnetic"}, "notes_on_the_results": {"notes": ["The mean ε₁ first rises through zero at 1.01 eV, but with an ε₂ of 5.8 that is too damped to count as a plasmon. The lowest zero that is sharp, or has little loss, is the plasmon at 19.82 eV.", "Up to 8 eV, the mean ε₂ of the transitions between bands has local peaks of 11 at 1.4 eV and 10 at 2.6 eV. It is already over 1 at 0.3 eV, the lowest energy that is looked at, so no onset is given. A clear window, in which it stays under 1 just above the plasmon, is looked for only where the plasmon lies under 5 eV.", "Between 0.5 and 5 eV, a small sphere of it in water absorbs with its most prominent peak at 0.98 eV, where its cross-section for each volume is 15 μm² per μm³ and ε is −1.4 + 6.4i. By 5 eV that cross-section has risen further, to 51. The sphere's plasmon needs ε₁ near −3.5 and a small ε₂.", "The remaining notes are on the crystal's structure and ground state.", "The Mn ions lie on a symmetry axis and, by a rough count from the net moment, may have their d level partly filled, and no run started from a Jahn–Teller distortion that alternates from ion to ion. So r²SCAN could have missed a gap that needs such a distortion, or an order of the orbitals or charges."]}, "run_times": {"this_property": ["r²SCAN single point with independent-particle optics (14 atoms, 7×7×7 k-mesh, 179 bands, k·p interpolation between the k-points, spin-polarised): 99 s on 4 vCPUs (AMD EPYC)."]}}